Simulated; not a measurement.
{"subject": "A step of wet etching: the Hf–N bond of Hf(OH)₃–NH₂, attacked in water by HF with H₃O⁺, with 3 further water molecules", "context": "The cluster is a free molecule that stands for one site of the oxidised surface of a nitride of Hf, with no lattice to hold it. A metal starts with at most four neighbours here, fewer than it has in many solids, and so may react far more easily than its film. Its levels include its uptake of water, which is taken to be fast, so they aren't like for like with a nonmetal's. It can take up only the case's own few waters, which it shares with any second metal, so it may still have too few. The etchant is met in acidified HF. Clusters and etchants are crossed systematically, so this needn't be a workable etch, and one step's rate isn't a film's etch rate.", "cluster_smiles": "[OH][Hf:1]([OH])([OH])[NH2:2]", "etchant_smiles": "[FH:3].[OH3+]", "numbered_atoms": "1 is the centre, 2 leaves it, and 3 or an atom like it attacks. Protons on N, O, S and halogens are free to move, so the names are of the starting forms.", "total_charge": 1, "method": {"search": "A learned potential (OrbMol-v2), with a correction for the solvent that we fitted to DFT, searched at random for the complexes, intermediates and saddles, with protons passing directly or by way of the other molecules. It kept only paths on which the named etchant breaks the named bond, though a water may bind the centre too, and which leave the cluster's other bonds whole. So an attack by another of the molecules, on another bond or on a capping group may be faster. Most of that search ran on a quicker network that we taught to copy the potential, which then refined the lowest. A second search tried more of the waters on each metal, and other ways of sharing them and their protons, at the minima and saddles of the likelier paths, and a third did so again at those that then seemed to decide the barrier. DFT converged those that seemed clearly lower, and ωB97M-V chose among them. B3LYP-D4 binds each of a metal's ligands about 10 kJ/mol more weakly than ωB97M-V. That, and its liking for H₃O⁺, were then allowed for in choosing those forms, the paths and the side wells. All structures are closed shells, so no path by way of radicals, or of the solid's own electrons and holes, was searched.", "structures_and_vibrations": "B3LYP-D4 in PySCF, in a C-PCM continuum of water with SMD's radii (but at least 2 Å for metals), then converged the lowest candidates, followed each saddle downhill to both its ends by relaxations in short steps, and gave the vibrations, by differences of its forces. Its basis is def2-SVP on H to F, and def2-TZVP on heavier atoms without the main groups' f functions, with diffuse functions on N, chalcogens and halogens. Every structure, vibration and energy here is from DFT or beyond. ", "energies": "Final energies are single points by PySCF, in the def2-TZVPD basis with density fitting, in SMD's continuum of water at 25 °C, with SMD18's radii for Br and I and at least 2 Å for each metal. Elements past Kr have def2's scalar-relativistic core potentials, and there is no other relativity, no spin–orbit coupling and no counterpoise correction. The second continuum is C-PCM, with 1.2 times the van der Waals radii (1.32 Å for H, and at least 2.4 Å for metals) and no surface tensions. The values in a vacuum are on the same structures. There most ions with two or more negative charges don't bind their last electrons, which only the basis holds in. CCSD(T) is a composite estimate of its basis limit in a vacuum, with ωB97M-V's solvation energy added: Hartree–Fock in quadruple zeta, MP2's correlation extrapolated from triple and quadruple zeta (both by PySCF), and Psi4's DLPNO-CCSD(T) less its local MP2 in triple zeta, with its normal cut-offs, but for a tight one on pairs and looser ones on triples. The bases are jun-cc-pV(n+d)Z for H, B to F and Al to Cl, cc-pwCVnZ for the d block, and aug-cc-pwCVnZ less its highest diffuse shell for the heavier p block, with core potentials from Cu on. The d block's outer cores and the heavier p block's d shells are correlated, and other cores are frozen. On 14 small reactions of ours, the local approximation was 0.014 eV (0.6% of their mean size) from canonical CCSD(T) on average, and at most 0.04 eV (3%), and bound every complex a little too weakly.", "charges_and_bond_orders": "Charges, Wiberg's bond orders (both in intrinsic atomic orbitals) and frontier levels are ωB97M-V's in SMD. Atoms are numbered by their lines in that point's own structure, and angles are in degrees.", "free_energies": "A free energy adds to each method's energy the zero-point and thermal terms of a rigid rotor and harmonic oscillator, with Grimme's free-rotor entropy for soft modes, at 1 mol/L. Each state is the lowest arrangement that was found for it, with no symmetry number or entropy of conformers, so values are for one bond. Changes of conformer and of hydrogen bonds, the moves of protons away from an intermediate's centre or within the reactants' and products' complexes, and a metal's uptake of water are all taken to be fast.", "barriers_and_rates": "The barrier is the largest rise in free energy along the path, from the separate reactants, their complex, or any intermediate that is reached before that rise's top. B3LYP-D4, with estimated thermal terms, judges which minima off the path are so reached. But where such a minimum seemed deep enough to raise the barrier, and its way in lay within about 30 kJ/mol of that top, ωB97M-V at 25 °C settles it for all methods. Every method's barrier is along the path that is lowest by ωB97M-V, which needn't be its own lowest. Rates are Eyring's, with no tunnelling or recrossing. The continuum is that of pure water at 25 °C at every temperature, which is a rough stand-in for a hot or concentrated bath, and its own entropy is counted in the energy. Bringing molecules together costs a gas's entropy here, so a barrier from the separate reactants probably grows too fast with temperature, by roughly 15 kJ/mol in 100 K, and these rates give no reliable activation energy."}, "known_errors": "These calculations missed their check against measurements, in every method. On 31 measured rates of molecules in water, ωB97M-V's barriers are 13 kJ/mol (17%) off on average, which is over a hundredfold in rate. It orders 49 of 53 clearly different pairs of molecules' rates rightly, but its differences are about as far off as the measured ones are large. Against 19 etch rates of Si, Ge and their compounds, each taken as one site's barrier, it's 27 kJ/mol (30%) off, and orders only 16 of 21 clear pairs rightly, so it doesn't predict selectivities. Its 22 activation energies are 30 kJ/mol (51%) too low on average. No molecule tested an oxidation, fluoride's attack on Si, or any bond of Si or Ge but Si–O, and nothing tested HfO₂, ZrO₂, a low-k film or any III–V compound but AlN. For metals, ωB97M-V's barriers are 15 kJ/mol (29%) too low on average for eight exchanges on dissolved Al and Ga. Against nine etch rates of metals' oxides they are 44 (54%) too low, and order only 8 of 14 clear pairs rightly. In our own tests, three new searches in place of the one, with an earlier and less thorough way of following them up, moved 102 barriers by 4 kJ/mol (6%) on average, 13 of them by over 10, and by at most 26. Converging and vibrating the structures again in a triple-zeta basis on every atom moved 21 smaller cases' barriers by 1.2 kJ/mol (1.4%) on average, and by at most 4. The forces leave out the grid's response. Adding it, on a finer grid, moved 34 structures' free energies by 0.3 kJ/mol on average (0.4% of a typical barrier), and by at most 3.", "separate_reactants": {"about": "The zero of every level is the cluster alone at 1 mol/L, and the etchant together with its waters at 1 mol/L, each in the continuum. That leaves out the coming together of HF and H₃O⁺ from a dilute bath, whose free energy is +21 kJ/mol by ωB97M-V at 1 mol/L, from three waters round each. Its metal has taken up no more water there, so the other levels include any that it then binds.", "cluster": {"centre": "Hf2", "centre's_charge": 1.83, "centre's_neighbours": [{"atoms": "Hf2–N1", "group": "NH₂, which leaves", "length_ang": 2.054, "bond_order": 0.94, "charge": -1.02, "hydrogen_bonds_accepted": 0}, {"atoms": "Hf2–O3", "group": "OH", "length_ang": 1.99, "bond_order": 0.88, "charge": -0.87, "hydrogen_bonds_accepted": 0, "angle_from_the_leaving_atom": 107}, {"atoms": "Hf2–O4", "group": "OH", "length_ang": 1.997, "bond_order": 0.85, "charge": -0.88, "hydrogen_bonds_accepted": 0, "angle_from_the_leaving_atom": 110}, {"atoms": "Hf2–O5", "group": "OH", "length_ang": 1.996, "bond_order": 0.87, "charge": -0.88, "hydrogen_bonds_accepted": 0, "angle_from_the_leaving_atom": 108}], "highest_filled_eV": -9.414, "lowest_empty_eV": 0.663}, "etchant_with_its_waters": {"molecules": "HF + H₃O⁺ + 3 H₂O", "highest_filled_eV": -12.274, "imaginary_modes_counted_as_real_per_cm": ["30i"]}}, "mechanism": "binding first: the metal takes a new group, beside its waters or in place of one, and the bond breaks afterwards", "lowest_path_found": [{"point": "the reactants' complex", "molecules": "HfH₁₁NO₅²⁺ + F⁻ + 2 H₂O", "free_energy_at_25_C_kJ_per_mol": {"ωB97M-V": -171.3, "PBE0-D3(BJ)": -154.9, "r²SCAN-D4": -165.1, "LC-ωPBE-D3(BJ)": -173.0, "ωB97M-V in C-PCM": -192.7}, "energy_without_thermal_terms_by_ωB97M-V_kJ_per_mol": -249.0, "centre": "Hf2", "centre's_charge": 1.74, "centre's_neighbours": [{"atoms": "Hf2–N5", "group": "NH₃, which leaves", "length_ang": 2.32, "bond_order": 0.4, "charge": -0.79, "hydrogen_bonds_accepted": 0}, {"atoms": "Hf2–O1", "group": "OH", "length_ang": 1.981, "bond_order": 0.92, "charge": -0.83, "hydrogen_bonds_accepted": 0, "angle_from_the_leaving_atom": 90}, {"atoms": "Hf2–O3", "group": "OH₂", "length_ang": 2.22, "bond_order": 0.4, "charge": -0.71, "hydrogen_bonds_accepted": 0, "angle_from_the_leaving_atom": 81}, {"atoms": "Hf2–O4", "group": "OH", "length_ang": 1.939, "bond_order": 1.04, "charge": -0.77, "hydrogen_bonds_accepted": 0, "angle_from_the_leaving_atom": 93}, {"atoms": "Hf2–O7", "group": "OH₂", "length_ang": 2.197, "bond_order": 0.44, "charge": -0.7, "hydrogen_bonds_accepted": 0, "angle_from_the_leaving_atom": 168}, {"atoms": "Hf2–O8", "group": "OH₂", "length_ang": 2.21, "bond_order": 0.41, "charge": -0.72, "hydrogen_bonds_accepted": 0, "angle_from_the_leaving_atom": 87}]}, {"point": "saddle 1", "what": "Between the two ends of its descents, Hf2–F6 forms.", "unstable_mode_per_cm": "129i", "that_mode_mostly_changes": ["Hf2–F6"], "free_energy_at_25_C_kJ_per_mol": {"ωB97M-V": -132.3, "PBE0-D3(BJ)": -111.0, "r²SCAN-D4": -126.3, "LC-ωPBE-D3(BJ)": -129.9, "ωB97M-V in C-PCM": -150.8}, "energy_without_thermal_terms_by_ωB97M-V_kJ_per_mol": -219.6, "centre": "Hf2", "centre's_charge": 1.75, "centre's_neighbours": [{"atoms": "Hf2–N5", "group": "NH₃, which leaves", "length_ang": 2.33, "bond_order": 0.41, "charge": -0.78, "hydrogen_bonds_accepted": 0}, {"atoms": "Hf2–O1", "group": "OH", "length_ang": 1.942, "bond_order": 1.01, "charge": -0.79, "hydrogen_bonds_accepted": 0, "angle_from_the_leaving_atom": 93}, {"atoms": "Hf2–O3", "group": "OH₂", "length_ang": 2.229, "bond_order": 0.41, "charge": -0.69, "hydrogen_bonds_accepted": 0, "angle_from_the_leaving_atom": 163}, {"atoms": "Hf2–O4", "group": "OH", "length_ang": 1.98, "bond_order": 0.93, "charge": -0.82, "hydrogen_bonds_accepted": 0, "angle_from_the_leaving_atom": 81}, {"atoms": "Hf2–F6", "group": "F", "length_ang": 2.954, "bond_order": 0.1, "charge": -0.66, "hydrogen_bonds_accepted": 3, "angle_from_the_leaving_atom": 128}, {"atoms": "Hf2–O7", "group": "OH₂", "length_ang": 2.233, "bond_order": 0.38, "charge": -0.71, "hydrogen_bonds_accepted": 0, "angle_from_the_leaving_atom": 94}, {"atoms": "Hf2–O8", "group": "OH₂", "length_ang": 2.259, "bond_order": 0.36, "charge": -0.72, "hydrogen_bonds_accepted": 0, "angle_from_the_leaving_atom": 74}]}, {"point": "intermediate 1", "what": "an intermediate with the bond whole, and a new group other than water on the metal", "molecules": "HfH₉NO₄F⁺ + 3 H₂O", "free_energy_at_25_C_kJ_per_mol": {"ωB97M-V": -204.6, "PBE0-D3(BJ)": -181.4, "r²SCAN-D4": -192.7, "LC-ωPBE-D3(BJ)": -200.0, "ωB97M-V in C-PCM": -229.8}, "energy_without_thermal_terms_by_ωB97M-V_kJ_per_mol": -291.3, "centre": "Hf2", "centre's_charge": 1.78, "centre's_neighbours": [{"atoms": "Hf2–N5", "group": "NH₃, which leaves", "length_ang": 2.378, "bond_order": 0.35, "charge": -0.81, "hydrogen_bonds_accepted": 0}, {"atoms": "Hf2–O1", "group": "OH₂", "length_ang": 2.252, "bond_order": 0.36, "charge": -0.71, "hydrogen_bonds_accepted": 0, "angle_from_the_leaving_atom": 82}, {"atoms": "Hf2–O3", "group": "OH", "length_ang": 2.036, "bond_order": 0.77, "charge": -0.84, "hydrogen_bonds_accepted": 1, "angle_from_the_leaving_atom": 164}, {"atoms": "Hf2–O4", "group": "OH₂", "length_ang": 2.249, "bond_order": 0.37, "charge": -0.72, "hydrogen_bonds_accepted": 0, "angle_from_the_leaving_atom": 78}, {"atoms": "Hf2–F6", "group": "F", "length_ang": 1.985, "bond_order": 0.69, "charge": -0.57, "hydrogen_bonds_accepted": 0, "angle_from_the_leaving_atom": 84}, {"atoms": "Hf2–O7", "group": "OH", "length_ang": 1.945, "bond_order": 1.01, "charge": -0.79, "hydrogen_bonds_accepted": 0, "angle_from_the_leaving_atom": 92}]}, {"point": "saddle 2", "what": "Between the two ends of its descents, Hf2–N5 breaks.", "unstable_mode_per_cm": "165i", "that_mode_mostly_changes": ["Hf2–N5"], "free_energy_at_25_C_kJ_per_mol": {"ωB97M-V": -164.4, "PBE0-D3(BJ)": -136.1, "r²SCAN-D4": -152.3, "LC-ωPBE-D3(BJ)": -155.0, "ωB97M-V in C-PCM": -186.0}, "energy_without_thermal_terms_by_ωB97M-V_kJ_per_mol": -252.4, "centre": "Hf2", "centre's_charge": 1.77, "centre's_neighbours": [{"atoms": "Hf2–N5", "group": "NH₃, which leaves", "length_ang": 3.013, "bond_order": 0.12, "charge": -0.84, "hydrogen_bonds_accepted": 1}, {"atoms": "Hf2–O1", "group": "OH₂", "length_ang": 2.286, "bond_order": 0.34, "charge": -0.72, "hydrogen_bonds_accepted": 0, "angle_from_the_leaving_atom": 62}, {"atoms": "Hf2–O3", "group": "OH₂", "length_ang": 2.251, "bond_order": 0.37, "charge": -0.7, "hydrogen_bonds_accepted": 0, "angle_from_the_leaving_atom": 79}, {"atoms": "Hf2–O4", "group": "OH", "length_ang": 2.003, "bond_order": 0.85, "charge": -0.86, "hydrogen_bonds_accepted": 0, "angle_from_the_leaving_atom": 81}, {"atoms": "Hf2–F6", "group": "F", "length_ang": 1.991, "bond_order": 0.67, "charge": -0.58, "hydrogen_bonds_accepted": 0, "angle_from_the_leaving_atom": 65}, {"atoms": "Hf2–O7", "group": "OH₂", "length_ang": 2.276, "bond_order": 0.36, "charge": -0.7, "hydrogen_bonds_accepted": 0, "angle_from_the_leaving_atom": 131}, {"atoms": "Hf2–O8", "group": "OH", "length_ang": 2.002, "bond_order": 0.89, "charge": -0.84, "hydrogen_bonds_accepted": 0, "angle_from_the_leaving_atom": 150}]}, {"point": "the products' complex", "molecules": "HfH₇O₅F + NH₄⁺ + 2 H₂O", "free_energy_at_25_C_kJ_per_mol": {"ωB97M-V": -215.9, "PBE0-D3(BJ)": -193.8, "r²SCAN-D4": -206.3, "LC-ωPBE-D3(BJ)": -213.6, "ωB97M-V in C-PCM": -241.8}, "energy_without_thermal_terms_by_ωB97M-V_kJ_per_mol": -295.4, "centre": "Hf2", "centre's_charge": 1.75, "centre's_neighbours": [{"atoms": "Hf2–N5", "group": "NH₄, which leaves", "length_ang": 4.138, "bond_order": 0, "charge": -0.62, "hydrogen_bonds_accepted": 0}, {"atoms": "Hf2–O1", "group": "OH", "length_ang": 2.015, "bond_order": 0.82, "charge": -0.88, "hydrogen_bonds_accepted": 0}, {"atoms": "Hf2–O3", "group": "OH", "length_ang": 2.084, "bond_order": 0.63, "charge": -0.89, "hydrogen_bonds_accepted": 1}, {"atoms": "Hf2–O4", "group": "OH", "length_ang": 2.001, "bond_order": 0.87, "charge": -0.86, "hydrogen_bonds_accepted": 0}, {"atoms": "Hf2–F6", "group": "F", "length_ang": 2.022, "bond_order": 0.62, "charge": -0.61, "hydrogen_bonds_accepted": 0}, {"atoms": "Hf2–O7", "group": "OH₂", "length_ang": 2.296, "bond_order": 0.33, "charge": -0.71, "hydrogen_bonds_accepted": 0}, {"atoms": "Hf2–O8", "group": "OH₂", "length_ang": 2.299, "bond_order": 0.33, "charge": -0.71, "hydrogen_bonds_accepted": 0}]}], "barrier": {"at_25_C_kJ_per_mol": {"ωB97M-V": 40.2, "PBE0-D3(BJ)": 45.3, "r²SCAN-D4": 40.3, "LC-ωPBE-D3(BJ)": 45.0, "ωB97M-V in C-PCM": 43.8}, "range_over_the_methods_kJ_per_mol": 5.1, "that_range_as_percent_of_ωB97M-V's_barrier": 13, "by_ωB97M-V_it_runs": "from intermediate 1 to saddle 2", "its_parts_by_ωB97M-V_kJ_per_mol": {"energy_in_a_vacuum": 117.1, "the_continuum": -78.2, "zero_point_energy": -1.0, "thermal_enthalpy": -1.4, "minus_T_times_entropy": 3.7}, "the_same_rise_by_the_structures'_B3LYP-D4_kJ_per_mol": 52.2}, "rates": [{"celsius": 25, "barrier_by_ωB97M-V_kJ_per_mol": 40.2, "log10_of_the_rate_per_second_with_1_mol_per_L_of_etchant_with_its_parts_together": {"ωB97M-V": 5.7, "PBE0-D3(BJ)": 4.9, "r²SCAN-D4": 5.7, "LC-ωPBE-D3(BJ)": 4.9, "ωB97M-V in C-PCM": 5.1}}, {"celsius": 80, "barrier_by_ωB97M-V_kJ_per_mol": 40.7, "log10_of_the_rate_per_second_with_1_mol_per_L_of_etchant_with_its_parts_together": {"ωB97M-V": 6.8, "PBE0-D3(BJ)": 6.1, "r²SCAN-D4": 6.8, "LC-ωPBE-D3(BJ)": 6.1, "ωB97M-V in C-PCM": 6.3}}], "net_reaction": {"about": "That bond's reaction with the neutral reagent, between separate molecules in the continuum with no explicit water, each at 1 mol/L but for water, which is pure. Against eight measured equilibria, ωB97M-V's net reactions are 28 kJ/mol (109%) too favourable for the four in which HF replaces a borate's OH, and 6 (47%) off on average for the rest. Against the NBS tables (Wagman et al., J. Phys. Chem. Ref. Data 11, Suppl. 2, 1982), ωB97M-V in SMD hydrates a lone HF 14 kJ/mol (43%) too weakly, and a water 4 kJ/mol (16%) too strongly, which by itself makes the side with HF too high.", "smiles": "F + [NH2][Hf]([OH])([OH])[OH] >> N + [OH][Hf]([OH])([OH])[F]", "free_energy_at_25_C_kJ_per_mol": {"ωB97M-V": -125.4, "PBE0-D3(BJ)": -122.3, "r²SCAN-D4": -129.6, "LC-ωPBE-D3(BJ)": -128.9, "CCSD(T)": -124.9, "ωB97M-V in C-PCM": -118.0}, "energy_without_thermal_terms_by_ωB97M-V_kJ_per_mol": -128.9}, "starts_in_the_search": 9685, "series": ["M(OH)₃–NH₂, in which what changes is the element M", "Hf(OH)₃–NH₂ with each etchant"], "structures_ang": {"the separate cluster": ["N 1.105 -0.225 -1.307", "Hf -0.264 0.081 0.194", "O -0.739 -1.718 0.900", "O 0.522 1.240 1.619", "O -1.797 1.097 -0.579", "H 1.235 0.368 -2.128", "H 1.769 -0.999 -1.350", "H -0.648 -2.032 1.810", "H 1.457 1.468 1.714", "H -2.638 0.719 -0.873"], "the reactants' complex": ["O -0.038 -1.297 2.696", "Hf -0.176 -1.155 0.724", "O 0.163 -0.701 -1.422", "O -1.002 -2.861 0.313", "N 1.974 -2.003 0.525", "F 0.316 2.851 -0.455", "O -2.073 -0.054 0.601", "O 0.753 0.842 0.902", "O -2.216 2.364 -0.260", "O 0.830 1.503 -2.590", "H 0.355 -0.725 3.368", "H 0.462 0.150 -1.895", "H -1.413 -3.672 0.002", "H 2.687 -1.284 0.687", "H 2.157 -2.389 -0.406", "H -0.148 -1.326 -2.094", "H -2.863 -0.530 0.298", "H 2.160 -2.754 1.198", "H -2.149 0.915 0.277", "H 1.053 1.123 1.779", "H 0.591 1.692 0.337", "H -2.618 2.969 0.383", "H -1.262 2.649 -0.343", "H 0.683 2.126 -1.822", "H 1.773 1.567 -2.804"], "saddle 1": ["O 2.065 -1.058 0.059", "Hf 0.159 -0.814 0.338", "O -0.227 -0.595 -1.846", "O -0.621 -2.610 0.045", "N 0.243 -1.625 2.521", "F 0.760 1.915 -0.621", "O -1.867 0.096 0.568", "O 0.616 0.979 1.634", "O -1.776 2.489 -0.443", "O 1.308 1.157 -3.015", "H 3.003 -0.922 -0.104", "H 0.380 -0.024 -2.415", "H -0.931 -3.302 0.643", "H -0.684 -1.627 2.960", "H 0.854 -1.077 3.134", "H -0.451 -1.396 -2.346", "H -1.957 1.034 0.187", "H 0.578 -2.592 2.554", "H -2.611 -0.425 0.225", "H -0.077 1.333 2.215", "H 0.753 1.639 0.883", "H -0.802 2.387 -0.625", "H -2.200 2.557 -1.312", "H 1.249 1.593 -2.122", "H 2.234 0.886 -3.115"], "intermediate 1": ["O -1.028 -0.305 -1.069", "Hf 0.545 1.298 -0.906", "O -0.553 2.385 0.419", "O 1.119 0.020 0.853", "N 1.880 -0.383 -1.931", "F 2.253 2.298 -0.765", "O -0.058 1.948 -2.638", "O 0.692 -2.593 0.680", "O -0.879 0.763 2.537", "O -1.787 -1.447 1.201", "H -1.394 -0.756 -0.252", "H 2.642 -0.715 -1.333", "H 0.571 0.230 1.650", "H 2.318 -0.029 -2.787", "H -1.763 -0.163 -1.685", "H 1.080 -0.979 0.775", "H -1.240 3.014 0.153", "H 1.341 -1.211 -2.201", "H -0.462 1.984 -3.511", "H -0.244 -2.453 0.941", "H 1.080 -3.132 1.386", "H -0.906 1.510 1.882", "H -0.891 1.156 3.422", "H -2.703 -1.730 1.344", "H -1.615 -0.710 1.834"], "saddle 2": ["O -1.490 0.339 -0.037", "Hf 0.316 0.877 1.257", "O 1.267 -0.827 0.137", "O -1.057 1.898 2.298", "N -1.427 -1.417 2.134", "F 1.058 -0.215 2.747", "O 0.551 1.897 -0.764", "O 1.799 2.170 1.630", "O -0.662 0.378 -2.592", "O 1.182 -1.610 -2.438", "H -1.785 -0.484 0.404", "H 1.221 -1.098 -0.820", "H -2.003 1.699 2.280", "H -0.773 -2.202 2.100", "H -1.421 -1.079 3.099", "H -2.359 -1.815 1.982", "H 0.172 1.469 -1.578", "H -1.373 0.174 -1.004", "H 1.425 2.244 -1.000", "H 1.926 3.018 1.182", "H 1.632 -1.575 0.633", "H -0.044 -0.373 -2.759", "H -1.100 0.590 -3.430", "H 2.031 -1.523 -2.902", "H 0.915 -2.536 -2.561"], "the products' complex": ["O -1.295 -2.384 -2.292", "Hf -1.435 -0.752 -1.119", "O -1.192 -1.625 0.757", "O -3.433 -0.684 -1.025", "N 0.888 -0.865 2.304", "F -1.292 0.648 -2.572", "O -1.092 1.170 0.090", "O 0.863 -0.811 -1.165", "O 0.789 2.998 -0.575", "O 2.232 0.861 0.401", "H -0.481 -2.792 -2.616", "H -1.966 -1.899 1.271", "H -4.055 -1.169 -0.468", "H 0.565 -0.417 3.168", "H 1.438 -0.186 1.745", "H 1.481 -1.665 2.549", "H -1.009 1.085 1.052", "H 0.048 -1.193 1.727", "H -0.454 1.877 -0.188", "H 0.898 3.180 -1.523", "H 1.287 -1.683 -1.158", "H 1.861 1.725 0.105", "H 0.733 3.869 -0.149", "H 1.428 -0.210 -0.604", "H 3.192 0.922 0.287"]}, "run_times": ["search by a learned potential (OrbMol-v2) plus a model of solvation (25 atoms): 767 s on 32 vCPUs (AMD EPYC).", "convergence of saddles, with the descents to their ends, by B3LYP-D4 in C-PCM water, in PySCF, 4 runs (25 atoms): 360 to 1,112 s each on 8 vCPUs (AMD EPYC, Intel Xeon).", "relaxation of the lowest candidates by B3LYP-D4 in C-PCM water, in PySCF, 3 runs (25 atoms): 509 to 548 s each on 8 vCPUs (AMD EPYC, Intel Xeon).", "search by a learned potential (OrbMol-v2) plus a model of solvation, 6 runs (10 to 25 atoms): 53 to 1,477 s each on 16 vCPUs (AMD EPYC, Intel Xeon).", "vibrations by B3LYP-D4 in C-PCM water, in PySCF, 5 runs (25 atoms): 631 to 958 s each on 16 vCPUs (AMD EPYC).", "def2-TZVPD single points in PySCF, in four functionals in SMD water, and in ωB97M-V also in C-PCM and a vacuum, 13 runs (2 to 25 atoms): 11 to 1,173 s each on 4 vCPUs (AMD EPYC, Intel Xeon).", "search by a learned potential (OrbMol-v2) plus a model of solvation, 4 runs (2 to 10 atoms): 11 to 249 s each on 4 vCPUs (AMD EPYC).", "relaxation of the lowest candidates by B3LYP-D4 in C-PCM water, in PySCF, 10 runs (2 to 15 atoms): 12 to 279 s each on 4 vCPUs (AMD EPYC, Intel Xeon).", "vibrations by B3LYP-D4 in C-PCM water, in PySCF, 6 runs (2 to 15 atoms): 7 to 311 s each on 4 vCPUs (AMD EPYC, Intel Xeon)."]}